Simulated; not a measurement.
{"title": "Zr dissolved in IrSi", "series": ["Guests in IrSi, on the Ir site", "Guests in IrSi, on the Si site", "Zr in silicides, on a metal's site", "Zr in silicides, on a non-metal's site"], "method": "Plane-wave PAW DFT in our DFT code, in a neutral periodic cell of the ideal crystal, of fixed size, at 0 K, with no zero-point energy or spin–orbit coupling. The learned potential PET-OMat-S 1.0 proposed starting structures, and gives none of the values. r²SCAN relaxed them with quicker settings: a 2×2×2 k-mesh, a smearing of 0.2 eV, coarser grids, larger cores for a host's late metals, and plane waves that fade out around 390 eV. r²SCAN's energies are single points at those structures, on a 6×6×5 mesh (interpolated from a coarser one) with that cutoff at 570 eV and a search for lower electronic and magnetic states, and are extrapolated from a smearing of 0.1 eV to none. PBEsol, RPBE and optB86b-vdW gave single points on the coarse mesh, with spin only where r²SCAN has moments and with those structures stretched to each one's own lattice, and take r²SCAN's correction for the mesh.", "definitions": "A solution energy is that of putting one guest atom in the crystal, and is positive where that costs energy. The guest comes from hexagonal close-packed Zr. A removed host atom goes to a reservoir at either of two limits. Each is where the host meets that pure element (face-centred cubic Ir; diamond-cubic Si) or, if that comes first, where the other element's vacancies cost nothing. Each method has its own limits, which are named as in r²SCAN. These are outer bounds, which ignore antisites, the host's other compounds and any that the guest would form. A relaxation volume is by how much the defect would swell the crystal at a fixed shape (which the bulk modulus also assumes), from the cell's pressure. The strain energy is roughly what that swelling would take off the solution energy, and hasn't been taken off. A route's highest saddle includes the making of any vacancy, and so is its activation energy in equilibrium, along its easiest direction. Routes and sites that aren't listed aren't compared, and may be lower.", "known_errors": "These solution energies haven't been checked against measurements. In compounds, activation energies were on average 51% off the measured ones, and 9 of 10 were too high. That misses our mark for the values. In tests, a final mesh 1.6 times as dense moved 9 solution energies by 0.03 eV on average (0.9% of their size, and 0.06 eV at most). Cells of twice the size moved 15 solution energies by 0.05 eV on average (1.4% of their size, and 0.19 eV at most). VASP in our DFT code's place moved 9 solution energies by 0.01 eV on average (0.3% of their size, and 0.03 eV at most).", "doubts": ["Some of these results are doubtful; see the notes after them."], "host": {"name": "IrSi", "structure": "MnP type", "space_group": "Pnma (62)", "r²SCAN lattice constants, Å": [5.54, 3.259, 6.265], "r²SCAN bulk modulus, GPa": 242, "supercell": "96 sites, at least 11.61 Å from their images", "formation energy, eV per atom": {"r²SCAN": -0.73, "PBEsol": -0.73, "RPBE": -0.66, "optB86b-vdW": -0.65}, "r²SCAN mean Bader charges, e": {"Ir": -1.32, "Si": 1.32}, "r²SCAN chemical potentials, in eV from the pure elements'": {"Ir-rich": {"Ir": 0.0, "Si": -1.46}, "Si-rich": {"Ir": -1.46, "Si": 0.0}}}, "sites": {"on the Ir site": {"solution energy, eV": {"against pure Ir": {"r²SCAN": 0.54, "PBEsol": 0.46, "RPBE": 0.41, "optB86b-vdW": 0.3}, "Ir-rich": {"r²SCAN": 0.54, "PBEsol": 0.46, "RPBE": 0.41, "optB86b-vdW": 0.3}, "Si-rich": {"r²SCAN": -0.93, "PBEsol": -0.99, "RPBE": -0.92, "optB86b-vdW": -1.0}}, "agreement": "r²SCAN, PBEsol, RPBE and optB86b-vdW put its value against pure Ir from 0.30 to 0.54 eV, a spread of 44% of r²SCAN's value.", "in r²SCAN": {"guest's nearest atoms' distances, Å": {"Si": [2.64, 2.64, 2.66, 2.7, 2.7, 2.73], "Ir": [2.77, 2.8, 2.8, 2.82, 3.17, 3.17]}, "guest's Bader charge, e": 1.65, "guest's Bader volume, Å³": 11.9, "guest's moment, μB": 0.0, "relaxation volume, Å³": 9.3, "those distances in the perfect crystal, Å": {"Si": [2.4, 2.4, 2.44, 2.46, 2.56, 2.56], "Ir": [2.83, 2.83, 3.04, 3.04]}, "guest's distance from the site, Å": 0.21, "largest move of a host atom, Å": 0.37, "strain energy of the fixed cell, eV": 0.05, "atoms around the guest (x y z from it, Å)": "Si -1.04 1.65 1.78; Si -1.04 -1.65 1.78; Si -2.01 0.00 -1.74; Si 1.91 -1.76 -0.72; Si 1.91 1.76 -0.72; Si 0.97 0.00 2.55; Ir 2.68 0.00 0.70; Ir -0.01 -1.55 -2.33; Ir -0.01 1.55 -2.33; Ir -2.73 -0.01 0.70; Ir 0.04 3.16 0.23; Ir 0.04 -3.17 0.23"}}, "on the Si site": {"solution energy, eV": {"against pure Si": {"r²SCAN": 0.81, "PBEsol": 1.08, "RPBE": 0.78, "optB86b-vdW": 0.69}, "Ir-rich": {"r²SCAN": -0.65, "PBEsol": -0.38, "RPBE": -0.55, "optB86b-vdW": -0.61}, "Si-rich": {"r²SCAN": 0.81, "PBEsol": 1.08, "RPBE": 0.78, "optB86b-vdW": 0.69}}, "agreement": "r²SCAN, PBEsol, RPBE and optB86b-vdW put its value against pure Si from 0.69 to 1.08 eV, a spread of 48% of r²SCAN's value.", "in r²SCAN": {"guest's nearest atoms' distances, Å": {"Ir": [2.56, 2.56, 2.65, 2.65, 2.73, 2.73], "Si": [2.89, 2.89, 3.22, 3.31, 3.33]}, "guest's Bader charge, e": 1.81, "guest's Bader volume, Å³": 11.7, "guest's moment, μB": 0.0, "relaxation volume, Å³": 10.2, "those distances in the perfect crystal, Å": {"Ir": [2.4, 2.4, 2.44, 2.46, 2.56, 2.56], "Si": [2.71, 2.71]}, "guest's distance from the site, Å": 0.37, "largest move of a host atom, Å": 0.39, "strain energy of the fixed cell, eV": 0.06, "atoms around the guest (x y z from it, Å)": "Ir -1.11 -2.00 1.16; Ir -1.10 2.00 1.16; Ir 1.75 -1.92 0.51; Ir 1.75 1.92 0.52; Ir -1.03 -0.01 -2.53; Ir 1.77 -0.04 -2.08; Si -2.04 1.68 -1.16; Si -2.05 -1.69 -1.15; Si 2.66 0.00 1.82; Si -2.73 0.00 1.86; Si 0.72 -1.70 2.77; Si 0.72 1.71 2.77; Si -0.01 -3.36 -0.44; Si -0.01 3.36 -0.44"}}}, "compared": {"Ir-rich": {"lowest of these sites": {"r²SCAN": "Si site", "PBEsol": "Si site", "RPBE": "Si site", "optB86b-vdW": "Si site"}, "each route's highest saddle over the guest on its lowest site, eV": {"by Ir vacancies": {"r²SCAN": 4.96, "PBEsol": 4.89, "RPBE": 4.56, "optB86b-vdW": 4.65}}}, "Si-rich": {"lowest of these sites": {"r²SCAN": "Ir site", "PBEsol": "Ir site", "RPBE": "Ir site", "optB86b-vdW": "Ir site"}, "each route's highest saddle over the guest on its lowest site, or in a pair with a vacancy where that lies lower, eV": {"by Ir vacancies": {"r²SCAN": 2.31, "PBEsol": 2.63, "RPBE": 2.29, "optB86b-vdW": 2.46}}, "such a pair's depth under the lowest site, with its vacancy paid for and with no clusters, eV": {"on Ir sites": {"r²SCAN": 0.01, "PBEsol": 0.04, "RPBE": 0.02, "optB86b-vdW": 0.01}}}}, "notes_on_the_results": {"doubts": ["In r²SCAN the guest and a vacancy on the Ir sites still attract by 0.25 eV when 4.5 Å apart. If that comes from the cell's size, that site's solution, binding and activation energies are off by up to as much.", "The route by Ir vacancies has doubts, which its own record lists."]}, "run_times": ["r²SCAN relaxation of the perfect supercell, in our DFT code (96 atoms): 40 s on 16 vCPUs (AMD EPYC).", "r²SCAN single points at the full cutoff, on the fine mesh with a search for lower electronic states, and on the coarse mesh, in our DFT code, 3 runs (96 atoms): 32 to 37 s each on one H100.", "single points in PBEsol, RPBE, optB86b-vdW, in our DFT code, 3 runs (96 atoms): 12 to 15 s each on one H100.", "relaxations of a reference crystal or molecule in each functional, in our DFT code, 8 runs (1 to 8 atoms): 8 to 105 s each on 8 vCPUs (AMD EPYC, Intel Xeon).", "a search for single sites' forms with the learned potential PET-OMat-S 1.0, which only proposes structures, 2 runs (96 atoms): 62 to 67 s each on 4 vCPUs (AMD EPYC).", "r²SCAN relaxations of one site, in our DFT code, 2 runs (96 atoms): 50 to 53 s each on 8 vCPUs (AMD EPYC 9755)."]}